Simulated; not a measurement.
{"formula": "C10H12N2NiO6S2", "space_group": "P-1", "property": "band gap and magnetic moments under pressure", "method": {"name": "r²SCAN+rVV10, from cells of slightly less and more volume with the shape and atoms relaxed, at 0 K", "program": "dft", "known_error": "In our tests of r²SCAN on nine mostly stiff crystals without moments, the gap's dE/d ln V was on average 1.0 eV from the measured one and its dE/dP 7 meV per GPa, though a soft crystal's error per GPa can be many times that, and those tests say nothing of a magnet's slopes."}, "notes": ["Its molecules, chains or layers are only weakly bound to one another, so the modulus, and any slope per GPa, is rough.", "The remaining notes are on the crystal's structure and ground state.", "Without a U, the gap in r²SCAN+rVV10 of a compound with moments on an open d shell can be several times too narrow.", "r²SCAN+rVV10 can choose the wrong magnetic order, or give one to a crystal that really has none."], "caution": "Some of these results are doubtful; see the notes after them.", "structure": {"cell": {"a": 6.172, "b": 7.17, "c": 7.732, "alpha": 98.83, "beta": 92.27, "gamma": 113.06}, "sites": [["N", "2i", 0.0356, 0.8662, 0.7544], ["H", "2i", 0.2929, 0.3343, 0.6398], ["H", "2i", 0.3128, 0.2063, 0.3224], ["H", "2i", 0.3182, 0.3798, 0.0724], ["H", "2i", 0.3879, 0.9211, 0.8134], ["H", "2i", 0.4389, 0.7995, 0.5007], ["H", "2i", 0.4397, 0.2778, 0.9324], ["Ni", "1a", 0, 0, 0], ["C", "2i", 0.0801, 0.7304, 0.4087], ["C", "2i", 0.1373, 0.2773, 0.544], ["C", "2i", 0.1504, 0.2069, 0.3693], ["C", "2i", 0.2426, 0.8653, 0.709], ["C", "2i", 0.271, 0.7981, 0.5368], ["O", "2i", 0.1905, 0.862, 0.1181], ["O", "2i", 0.3217, 0.248, 0.0168], ["O", "2i", 0.3265, 0.6049, 0.1939], ["S", "2i", 0.1104, 0.6554, 0.1785]], "relaxed_in": "r²SCAN+rVV10", "starting_structure": "a measured one from the Crystallography Open Database"}, "values": {"gap_slope_with_pressure_meV_per_GPa": -65.0, "gap_slope_with_log_volume_eV": 1.46, "least_direct_gap_slope_with_log_volume_eV": 0.86, "log_moment_slope_with_log_volume": -0.05, "hydrostatic_bulk_modulus_GPa": 22.4}, "ground_state": {"method": "r²SCAN+rVV10", "program": "dft", "energy_above_hull_meV_per_atom": 250, "band_gap_eV": 2.56, "magnetic_order": "ferromagnetic", "kind_of_order_is_decided_in_this_method": false}, "notes_on_the_results": {"notes": ["With 2% less and more volume (steps of 0.02 in ln V), and the shape and atoms relaxed, in the same magnetic order, the pressure changes by +0.48 and −0.42 GPa, which is a bulk modulus of 22.4 GPa. Each 1% of volume changes a by 0.40%, b by 0.26% and c by 0.03%, and the angles too.", "The r²SCAN+rVV10 gap changes by −33 meV when squeezed and by +26 meV when stretched, so dE/d ln V is 1.46 eV and dE/dP is −65.0 meV per GPa.", "The least direct gap changes by −20 meV when squeezed and by +14 meV when stretched, so its dE/d ln V is 0.86 eV and its dE/dP is −38.6 meV per GPa.", "The integral of the spin density's size, which is 0.07 μB per atom, changes by +0.11% when squeezed and by −0.11% when stretched, so d ln m/d ln V is −0.05. The net moment doesn't change.", "A slope of under 1 eV in the volume is within the method's error, so even its sign is unsure.", "The remaining notes are on the crystal's structure and ground state.", "Its volume ends 7% smaller than in the measured structure from which it began. The calculation leaves out thermal and zero-point expansion.", "The magnetic order is undecided, since the lowest states are too close to rank with confidence.", "The gap depends on the order: in r²SCAN+rVV10 and on the same k-points, another state, with opposed spins and no net moment, has a gap that is 0.07 eV wider."]}, "run_times": {"this_property": ["r²SCAN+rVV10 relaxation in a fixed cell, 11 runs (33 atoms, 140 k-points, spin-polarised): from 39 s (1 step) to 3.1 min (7 steps) on 16 vCPUs (AMD EPYC), summing to 19 min.", "r²SCAN+rVV10 single point with band energies, 3 runs (33 atoms, 140 k-points, bands at 78 k-points, spin-polarised): 35 to 49 s each on 16 vCPUs (AMD EPYC), summing to 2.0 min.", "Together these used 5.6 vCPU-hours."]}}